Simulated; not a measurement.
{"formula": "HgRuCl6", "space_group": "C2/m", "property": "magnetic ground state among collinear orders", "method": {"name": "r²SCAN+rVV10", "program": "dft", "known_error": "On insulators without a U in our tests, it told rightly whether a magnet has a net moment or is an antiferromagnet in 124 of 135, missed measured ordered moments by 0.4 μB on average, and gave an order to 9 of 22 that really have none. Its competing phases and elements may have used any of our builds. Put on one zero, their energies agreed within 0.13 meV per atom in nine of ten, but about one magnetic run in fifty ended in another state."}, "notes": ["The moments are spins alone, and a site's is that within a sphere whose radius is about 0.4 of its atom's shortest bond. That holds only a third to three quarters of a 4d or 5d ion's spin.", "A label such as Cl1 counts that element's sites, in the structure's order.", "The values with spin–orbit coupling rest on a further run, with no atom moved and the spins started along c. All the others leave it out.", "Without a U, the gap in r²SCAN+rVV10 of a compound with moments on an open d shell can be several times too narrow.", "The magnetic orders were compared without spin–orbit coupling, which is strong on Ru, and can change which is lowest."], "caution": "Some of these results are doubtful; see the notes after them.", "structure": {"cell": {"a": 6.457, "b": 10.317, "c": 6.315, "beta": 109.74}, "sites": [["Hg", "2a", 0, 0, 0], ["Ru", "2d", 0, 0.5, 0.5], ["Cl", "4i", 0.276, 0, 0.7112], ["Cl", "8j", 0.2208, 0.3403, 0.7352]], "relaxed_in": "r²SCAN+rVV10", "starting_structure": "a calculated one from the Alexandria database"}, "values": {"magnetic_order": "antiferromagnetic", "kind_of_order_is_decided_in_this_method": true, "net_moment_μB_per_formula_unit": 0.0, "site_moments_μB": {"Ru": [1.25, -1.25], "Cl1": [0.13, -0.13]}, "with_spin_orbit": {"sizes_of_spin_moments_μB": {"Ru": 1.25}}, "without_it_on_the_same_k_points": {"sizes_of_spin_moments_μB": {"Ru": 1.25}}, "list_of_orders": [{"order": "the ground state's order (spins opposed in half of the Ru–Ru pairs at 6.08 Å and all at 6.32 Å)", "energy_meV_per_magnetic_atom": -9.4}, {"order": "spins opposed in none of the Ru–Ru pairs at 6.08 Å and all at 6.32 Å", "energy_meV_per_magnetic_atom": -6.6}, {"order": "spins opposed in all of the Ru–Ru pairs at 6.08 Å and all at 6.32 Å", "energy_meV_per_magnetic_atom": -5.5}, {"order": "spins opposed in half of the Ru–Ru pairs at 6.08 Å and none at 6.32 Å", "energy_meV_per_magnetic_atom": -4.0}, {"order": "parallel spins", "energy_meV_per_magnetic_atom": 0}]}, "ground_state": {"method": "r²SCAN+rVV10", "program": "dft", "energy_above_hull_meV_per_atom": 19}, "notes_on_the_results": {"notes": ["By their coarse meshes of k-points, the list's energies can be several meV off.", "Spins are opposed in half of the Ru–Ru pairs at 6.09 Å and in all at 6.31 Å. The spins form alternating (1 1 −1) layers, 4.7 Å apart. With its spins parallel, the net moment is 2.00 μB per formula unit, which counts the spin outside the spheres too.", "This is the lowest state found from 11 collinear starts. The list's distances and energies, per Ru, are from rougher runs with fewer k-points, on the structure relaxed from parallel spins. With the two compared states relaxed and with the full k-points, this state lies 9.4 meV per Ru below parallel spins. The list leaves out further states, from +2.5 up."]}}